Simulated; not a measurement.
{"formula": "La3Mg7Ag4", "space_group": "C2/m", "property": "orbital make-up of the electronic states", "method": {"name": "r²SCAN, with Löwdin's projections of the states", "program": "our DFT code", "known_error": "In our tests on 61 crystals, our DFT code and VASP agreed within 0.05 eV on a centre and 1 point on a share nine times in ten, but another choice of orbitals often changes a share by 10 to 60% of itself, and typically moves a centre by 0.1 eV, or by 0.3 for an early metal's d and 0.7 for a metal's p."}, "notes": ["Our DFT code projects the states on free atoms' orbitals, made orthogonal by Löwdin's method, and our own script averages over energy, so counts and shares are approximate.", "A shell's centre is the mean energy of the middle 80% of its filled states, over all its element's atoms, and its marks are the means around their 10% and 90% points. Its count includes its share of the bonds, so a formally empty shell has one too.", "Energies are from the Fermi level, and states are counted down to −12 eV, or −17 for La 5d. A shell may have gaps between its marks, so its centre is a mean and needn't be a level. Weight in a distant band can pull a mark far out, and the centre too.", "Densities of states are of both spins, and are converged to about 5%, except beside narrow peaks and in dips. Those at the Fermi level are averaged over about 0.1 eV, so beside a steep edge they take in its tail.", "The d shell of La is wide enough to take in part of the neighbours' states, so its weight in the filled states and at the Fermi level can be too high.", "The f shell of La is empty in the free atom, so its count is mixed in from other states, and its weight in the filled states and at the Fermi level depends much on the projection."], "caution": "Some of these results are doubtful; see the notes after them.", "structure": {"cell": {"a": 16.678, "b": 4.782, "c": 10.24, "beta": 123.24}, "sites": [["La", "2a", 0, 0, 0], ["La", "4i", 0.3041, 0, 0.2942], ["Mg", "2c", 0, 0, 0.5], ["Mg", "4i", 0.1582, 0, 0.4272], ["Mg", "4i", 0.323, 0, 0.9826], ["Mg", "4i", 0.4909, 0, 0.6948], ["Ag", "4i", 0.1166, 0, 0.8328], ["Ag", "4i", 0.3372, 0, 0.723]], "relaxed_in": "r²SCAN", "starting_structure": "a calculated one from the Alexandria database"}, "values": {"filled_shells": {"La 5d": {"electrons_per_atom": 2.7, "centre_eV": -1.53, "lower_mark_eV": -4.6, "upper_mark_eV": -0.2}, "La 4f": {"electrons_per_atom": 0.1, "centre_eV": -1.13, "lower_mark_eV": -4.6, "upper_mark_eV": -0.1}, "Ag 4d": {"electrons_per_atom": 9.8, "centre_eV": -5.24, "lower_mark_eV": -5.5, "upper_mark_eV": -5.0}}, "states_at_the_fermi_level_per_eV_per_atom": 0.71, "mean_states_per_eV_per_atom_in_ranges_from_the_fermi_level": {"−1.5 to 0 eV": 0.52, "−0.3 to 0 eV": 0.69, "0 to 0.3 eV": 0.71, "0 to 1.5 eV": 0.83}, "shares_at_the_fermi_level_percent": {"La 5d": 50, "La 4f": 4, "Ag 4d": 2, "the rest": 45}, "states_at_the_fermi_level_per_eV_per_atom_of_its_element": {"La 5d": 1.64, "La 4f": 0.13, "Ag 4d": 0.041}}, "ground_state": {"method": "r²SCAN", "program": "our DFT code", "energy_above_hull_meV_per_atom": 26, "magnetic_order": "none"}, "notes_on_the_results": {"notes": ["Within 1.5 eV of the Fermi level the density of states, per eV and atom and averaged over about 0.1 eV, is highest (3.48) at the upper end of that range. Within 1.5 eV of the Fermi level it is lowest (0.35) at −1.20 eV.", "The rest of the states lies in shells that aren't named, such as most elements' outer s, or in no orbital, as between the atoms. At the Fermi level it is so large that the named shells are a poor description. Most metals' empty p shells aren't projected on, so their neighbours' counts and shares take in part of that weight."]}, "run_times": {"this_property": ["Our DFT code, r²SCAN single point with density of states (14 atoms, 8×8×8 k-mesh, 15×15×15 k-mesh for the density of states): 8.9 min on 16 vCPUs (AMD EPYC)."]}}